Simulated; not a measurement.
{"formula": "Y2ZrAl", "space_group": "Imm2", "property": "Bader charges", "method": {"name": "r²SCAN, with Bader's analysis of the density", "program": "our DFT code", "known_error": "In our tests on over 100 crystals, our DFT code's and VASP's mean charges of an element differed by 0.01 e in the median, and by about 0.3 e at most, in perchlorates, where our DFT code's match a calculation with all the electrons."}, "notes": ["Sites are numbered by element in the order of the structure's list, and are given only where an element's atoms differ by 0.05 e or more.", "A Bader charge is not an oxidation state: in a salt it's usually smaller, and in an alloy it also counts how the atoms share the space.", "Our own script averages the atoms' charges, and gives any maximum of the density on a bond between two like atoms of a non-metal or metalloid to those atoms.", "Electrons between the atoms, as in an electride, count as an atom's unless the density has a maximum there."], "values": {"mean_charges_e": {"Y": 1.17, "Zr": -0.52, "Al": -1.83}, "charges_of_unlike_sites_e": {"Y1": 1.06, "Y2": 1.28}, "mean_basin_volumes_Å3": {"Y": 19.8, "Zr": 31.1, "Al": 32.7}}, "structure": {"cell": {"a": 3.593, "b": 5.209, "c": 11.039}, "sites": [["Y", "2a", 0, 0, 0], ["Y", "2b", 0, 0.5, 0.2124], ["Zr", "2a", 0, 0, 0.4304], ["Al", "2b", 0, 0.5, 0.7268]], "relaxed_in": "r²SCAN", "starting_structure": "a calculated one from the Alexandria database"}, "ground_state": {"method": "r²SCAN", "program": "our DFT code", "energy_above_hull_meV_per_atom": 124, "magnetic_order": "none"}, "run_times": {"this_property": ["Our DFT code, r²SCAN single point with Bader charges (4 atoms, 2,560 k-points): 49 s on 4 vCPUs (Intel Xeon)."]}}